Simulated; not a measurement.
{"formula": "MgNi3C", "space_group": "Pm-3m", "property": "relaxed structure and ground state", "method": {"name": "PBE+D3", "program": "dft", "in_general": "The crystal is relaxed with density functional theory in a plane-wave PAW code, using PBE+D3, with spin. That is PBE, a GGA functional, with the D3(BJ) correction for dispersion forces. DFT starts from a learned potential's guess (PET-MAD or PET-OMat) where that lies near the starting structure, and from the starting structure too where the guess goes far. A few collinear magnetic orders are tried wherever a moment survives, and the relaxation keeps the starting symmetry unless such an order lowers it. All this is at 0 K, for perfectly ordered crystals, without zero-point energy, spin–orbit coupling or a Hubbard U."}, "values": {"volume_Å3_per_atom": 10.78, "density_g_per_cm3": 6.54, "formation_energy_eV_per_atom": -0.15, "band_gap_eV": 0.0, "magnetic_order": "none"}, "structure": {"cell": {"a": 3.778}, "sites": [["Mg", "1a", 0, 0, 0], ["Ni", "3c", 0, 0.5, 0.5], ["C", "1b", 0.5, 0.5, 0.5]], "relaxed_in": "PBE+D3", "starting_structure": "a calculated one from the Materials Project", "before_relaxation": {"space_group": "Pm-3m", "cell": {"a": 3.784}, "sites": [["Mg", "1a", 0, 0, 0], ["Ni", "3c", 0, 0.5, 0.5], ["C", "1b", 0.5, 0.5, 0.5]]}}, "notes_on_the_results": {"notes": ["Relaxed MgNi₃C: space group Pm-3m, 5 atoms in the primitive cell, 10.78 Å³ per atom, 6.54 g/cm³", "Neighbours: Mg has 12 Ni at 2.67 Å [cuboctahedron]. Ni has 2 C at 1.89 Å (180° apart), 4 Mg at 2.67 Å and 8 Ni at 2.67 Å. C has 6 Ni at 1.89 Å [CNi₆ octahedron]. The shortest Mg–Mg distance is 3.78 Å.", "Formation energy: −0.150 eV per atom, from hcp Mg (space group P6_3/mmc), ferromagnetic fcc Ni (space group Fm-3m) and graphite (space group P6_3/mmc).", "Magnetism: no moments. No lower state came from starting with parallel or opposed spins.", "Band gap (PBE+D3): none, so it is a metal. The density of states at the Fermi level, averaged over about 0.1 eV, is 1.08 per eV per atom."]}, "run_times": {"this_calculation": ["PBE+D3 single point, 13 runs: from 3 s (5 atoms, 9×9×9 k-mesh, light settings) to 13 s (10 atoms, 7×7×7 k-mesh, spin-polarised, light settings) on 4 vCPUs, summing to 81 s.", "PBE+D3 relaxation (5 atoms, 686 k-points, 5 steps): 6 s on 4 vCPUs (AMD EPYC).", "PBE+D3 single point with band energies (5 atoms, 864 k-points, bands at 140 k-points): 5 s on 4 vCPUs (AMD EPYC).", "s-dftd3, D3 dispersion energies at several volumes (5 atoms): 1 s on 4 vCPUs (AMD EPYC).", "Together these used 6.2 vCPU-minutes."]}}